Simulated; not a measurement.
{"formula": "Cs4PmAc3S8", "space_group": "R-3m", "property": "effective masses", "method": {"name": "r²SCAN+rVV10 without spin–orbit coupling or phonons, as the bare bands' conductivity masses, averaged over each edge's carriers at 300 K", "program": "Our DFT code and BoltzTraP2 26.3.1", "known_error": "We have no test with 4f electrons in the core, and in our tests against HSE06 with spin–orbit coupling, r²SCAN's mean masses were 8% off for the electrons of 12 semiconductors and 13% off for the holes of nine, which were mostly too light."}, "notes": ["A carrier's mass is the harmonic mean over directions.", "The distance to the next band is the least at one k-point, among the states within 0.1 eV of the edge.", "Spin–orbit coupling on its heavy atoms can change the masses markedly.", "Real 4f levels, which are left out, can lie within the gap, and then take the place of a band edge.", "Spin–orbit coupling splits a degenerate valence top, and can make the holes' density-of-states mass lighter.", "The calculated cell is nearly 4 copies of a smaller one. That folds the bands, so the next band can be the same one, brought from another wavevector.", "The remaining notes are on the crystal's structure and ground state.", "Pm is calculated as trivalent, with its 4f electrons held in the core, so their moment and levels are left out. Its PAW file is pslibrary's, regenerated with an added f projector that was set by agreement with VASP.", "The gap in r²SCAN+rVV10 is usually too narrow, but the 4f levels that are left out, above all Pr's and Tb's, can really lie inside a wide gap, and make the real one narrower still.", "With spin–orbit coupling a gap in r²SCAN+rVV10 is usually too narrow, so it needn't be nearer the real one than the gap without.", "The ground state's values with spin–orbit coupling are our DFT code's without it, plus the changes that VASP finds in r²SCAN, since our DFT code can't add it with our PAW files that hold 4f electrons in the core."], "caution": "The crystal's structure or ground state is in some doubt; see the notes after the results.", "values": {"electron_mass_mₑ": 0.61, "electron_masses_by_direction_mₑ": {"in the ab plane": 0.58, "along c": 0.65}, "electron_density_of_states_mass_mₑ": 0.83, "effective_density_of_conduction_states_at_300_K_per_cm3": 1.9e+19, "distance_to_the_next_conduction_band_eV": 0.02, "hole_mass_mₑ": 1.9, "hole_masses_by_direction_mₑ": {"in the ab plane": 1.8, "along c": 2.4}, "hole_density_of_states_mass_mₑ": 5.9, "effective_density_of_valence_states_at_300_K_per_cm3": 3.6e+20, "distance_to_the_next_valence_band_eV": 0.0}, "structure": {"cell": {"a": 8.772, "c": 24.175}, "sites": [["Cs", "3a", 0, 0, 0], ["Cs", "9e", 0.5, 0, 0], ["Pm", "3b", 0, 0, 0.5], ["Ac", "9d", 0.5, 0, 0.5], ["S", "6c", 0, 0, 0.2322], ["S", "18h", 0.1606, 0.8394, 0.5637]], "relaxed_in": "r²SCAN+rVV10", "starting_structure": "a calculated one from the Alexandria database"}, "ground_state": {"method": "r²SCAN+rVV10", "program": "our DFT code", "energy_above_hull_meV_per_atom": 10, "magnetic_order_without_4f_moments": "none"}, "notes_on_the_results": {"notes": ["Two bands meet at the valence top, to within 5 meV.", "The remaining notes are on the crystal's structure and ground state.", "The ground state's band edges weren't searched for again with spin–orbit coupling, so its gap with that may be too wide."]}, "run_times": {"this_property": ["Our DFT code, r²SCAN+rVV10 single point with band energies, 6 runs (16 atoms, 25 k-points): from 21 s (bands at 17 k-points) to 5.2 min (bands at 320 k-points) on 16 vCPUs (Intel Xeon), summing to 10 min.", "BoltzTraP2, band interpolation and Boltzmann transport (16 atoms, 12 bands, 424 irreducible k-points): 10 s on 4 vCPUs (AMD EPYC).", "Together these used 2.7 vCPU-hours."]}}